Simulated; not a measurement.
{"formula": "Ca2NiSn2", "space_group": "C2/m", "property": "surface energy and work function", "of": {"face": "(0 0 1)", "termination": "Ca, with Sn at 0.18 Å beneath it as cut"}, "method": {"name": "r²SCAN on a slab", "program": "dft", "known_error": "In our r²SCAN tests, work functions were 0.2 eV too low on average and up to 0.7 (37 faces of 16 crystals), and five elements' mean surface energies within 21% of measurement; compounds' are untested."}, "notes": ["The surface stress is rough: in our test on one face of a metal, it went from 0.8 to 1.9 N/m with the mesh and the thickness.", "The slab is bare and stoichiometric. A learned potential (PET-OMat) chose its cut and starting positions, from which r²SCAN relaxed it. A reconstruction may have been missed, and no other thickness was tried.", "The values leave out spin–orbit coupling."], "structure": {"cell": {"a": 11.141, "b": 4.547, "c": 10.994, "beta": 117.96}, "sites": [["Ca", "4i", 0.0014, 0, 0.3343], ["Ca", "4i", 0.186, 0, 0.1093], ["Ni", "4i", 0.2788, 0, 0.6482], ["Sn", "4i", 0.3364, 0, 0.4381], ["Sn", "4i", 0.4878, 0, 0.1279]], "relaxed_in": "r²SCAN", "starting_structure": "a calculated one from the Materials Cloud three-dimensional crystals database, as copied in the data set Massive Atomic Diversity", "slab": {"atoms": 20, "thickness_A": 19.4, "surface_cell": {"a": 4.55, "b": 6.02, "gamma": 67.8}}}, "values": {"surface_energy_J_per_m2": 0.77, "work_function_eV": 3.29, "tensile_surface_stress_averaged_over_directions_N_per_m": 0.9, "outer_atoms_move_out_from_slab_middle_A": {"Ca": 0.05}}, "ground_state": {"method": "r²SCAN", "program": "dft", "energy_above_hull_meV_per_atom": 0, "magnetic_order": "none"}, "notes_on_the_results": {"notes": ["The cut breaks 15.8 Ca–Sn (3.31 Å), 11.8 Ca–Ca (3.69 to 4.02 Å) and 3.9 Sn–Sn (2.95 Å) bonds per nm², for the two new faces together."]}, "run_times": {"this_property": ["The learned potential PET-OMat, first guess at the structure, which DFT may not use (10 atoms): 14 s on 4 vCPUs (AMD EPYC).", "The learned potential PET-OMat, screening and relaxations of candidate slabs, 3 runs (at most 112 atoms): from 22 s (1 face) to 2.9 min (14 faces) on 16 vCPUs, summing to 3.7 min.", "r²SCAN relaxation in a fixed cell, 3 runs (cell with vacuum): from 30 s (20 atoms, 64 k-points, 5 steps) to 97 s (50 atoms, 16 k-points, 6 steps) on 16 vCPUs (AMD EPYC), summing to 3.1 min.", "r²SCAN single point, 6 runs: from 38 s (10 atoms, 864 k-points) to 2.8 min (10 atoms, 725 k-points) on 16 vCPUs, summing to 7.8 min.", "Together these used 3.9 vCPU-hours.", "These runs were for 3 cuts of its faces together."]}}